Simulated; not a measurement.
{"formula": "Ba2Nd2Cu2Ti2O11", "space_group": "P4/mmm", "property": "surface energy and band edges", "of": {"face": "(1 0 1)", "terminations": ["CuO2, with Nd at 0.40 Å beneath it as cut", "BaO, with TiO2 at 0.48 Å beneath it as cut"]}, "method": {"name": "r²SCAN on a slab", "program": "our DFT code"}, "notes": ["The cut breaks 15.7 Ba–O (2.79 to 3.11 Å), 9.4 Nd–O (2.48 to 2.76 Å), 4.7 Cu–O (1.96 to 2.37 Å) and 3.1 Ti–O (1.96 Å) bonds per nm², for the two new faces together.", "The slab's two sides differ, so its energy and stress are their means, and any pair of numbers is in the order of the terminations.", "The slab is bare and stoichiometric. A learned potential (PET-OMat) chose its cut.", "The remaining notes are on the crystal's structure and ground state.", "Nd is calculated as trivalent, with its 4f electrons held in the core, so their moment and levels are left out. Its PAW file is pslibrary's, regenerated with an added f projector that was set by agreement with VASP.", "r²SCAN can choose the wrong magnetic order, or give one to a crystal that really has none."], "caution": "Some of these results are doubtful; see the notes after them.", "values": {"mean_surface_energy_J_per_m2": null, "ionisation_energy_eV": null, "electron_affinity_eV": null}, "structure": {"cell": {"a": 3.907, "c": 15.822}, "sites": [["Ba", "2g", 0, 0, 0.2665], ["Nd", "1a", 0, 0, 0], ["Nd", "1b", 0, 0, 0.5], ["Cu", "2h", 0.5, 0.5, 0.3929], ["Ti", "2h", 0.5, 0.5, 0.1265], ["O", "1c", 0.5, 0.5, 0], ["O", "2h", 0.5, 0.5, 0.243], ["O", "4i", 0, 0.5, 0.1134], ["O", "4i", 0, 0.5, 0.4032]], "relaxed_in": "r²SCAN", "starting_structure": "a measured one from the Crystallography Open Database", "slab": {"atoms": 190, "thickness_A": 19.0, "surface_cell": {"a": 7.81, "b": 16.76, "gamma": 76.5}}}, "ground_state": {"method": "r²SCAN", "program": "our DFT code", "energy_above_hull_meV_per_atom": 0, "magnetic_order_without_4f_moments": "antiferromagnetic"}, "notes_on_the_results": {"notes": ["Those differ slightly, which adds to the error of any difference between the runs, and can by itself fail a check.", "As cut, the slab seems to have an electric field inside, from a polar cut or from charge that passes between its sides, and it wasn't relaxed. Another termination of this face needn't have one. Such a field tilts a slab's levels, and makes its energy depend on its thickness. So its figures are unreliable, and none is given as a value.", "The remaining notes are on the crystal's structure and ground state.", "Without a U, the gap in r²SCAN of a compound with moments on an open d shell can be several times too narrow."], "on_the_method": {"known_error": "None applies, since it gives no value."}}, "run_times": {"this_property": ["The learned potential PET-OMat, first guess at the structure, which DFT may not use (38 atoms): 8 s on 4 vCPUs (Intel Xeon).", "The learned potential PET-OMat, screening and relaxations of candidate slabs, 8 runs: from 8 s (at most 96 atoms) to 9.1 min (at most 200 atoms, 8 faces) on 16 vCPUs, summing to 24 min.", "Our DFT code, r²SCAN relaxation in a fixed cell, 6 runs (spin-polarised, cell with vacuum): from 2.8 min (114 atoms, 6 k-points, 7 steps) to 9.3 min (114 atoms, 21 k-points, 8 steps) on 16 vCPUs, summing to 34 min.", "Our DFT code, r²SCAN single point, 16 runs (spin-polarised): from 35 s (38 atoms, 108 k-points) to 62 min (190 atoms, 8 k-points, cell with vacuum) on 16 vCPUs, summing to 2.3 h.", "Our DFT code, r²SCAN single point, 2 runs (190 atoms, 28 k-points, spin-polarised, cell with vacuum): 58 to 60 min each on 32 vCPUs (Intel Xeon).", "Our DFT code, HSE06 single point with band energies (38 atoms, 16 k-points, bands at 3 k-points, spin-polarised): 7.2 min on 32 vCPUs (AMD EPYC).", "Our DFT code, r²SCAN single point with band energies (38 atoms, 16 k-points, bands at 1 k-point, spin-polarised): 34 s on 4 vCPUs (AMD EPYC).", "Our DFT code, r²SCAN single point with band energies, 2 runs (spin-polarised): 18 s (38 atoms, 36 k-points, bands at 1 k-point) and 25 min (190 atoms, 8 k-points, bands at 17 k-points, cell with vacuum) on 16 vCPUs.", "Our DFT code, HSE06 single point, unfinished (76 atoms, 8 k-points, spin-polarised, cell with vacuum): 5.0 h on 32 vCPUs (Intel Xeon).", "Our DFT code, r²SCAN single point (190 atoms, 8 k-points, spin-polarised, cell with vacuum): 46 min on 32 vCPUs (AMD EPYC).", "Our DFT code, r²SCAN single point, with its SCF unconverged, 2 runs (190 atoms, 28 k-points, spin-polarised, cell with vacuum): 4.4 to 7.9 h each on 32 vCPUs (Intel Xeon).", "Our DFT code, r²SCAN single point, out of memory (190 atoms, 28 k-points, spin-polarised, cell with vacuum): 3 s on 32 vCPUs (Intel Xeon).", "Our DFT code, HSE06 single point, with its SCF unconverged, 2 runs (114 atoms, 3 k-points, spin-polarised, cell with vacuum): 46 to 65 min each on 32 vCPUs (Intel Xeon).", "Together these used 761 vCPU-hours.", "These runs were for 6 cuts of its faces together."]}}